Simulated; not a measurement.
{"film": "amorphous SiOₓ with x = 1.75", "guest": "Ir", "method": "Plane-wave PAW DFT in our DFT code, at Γ, in fixed periodic cells with one added atom of the guest. Many starts were proposed by a learned potential, and r²SCAN found every structure here, with a cutoff of 330 eV, coarse grids and a held total spin. Energies are single points at those structures, with a free spin and the program's search for lower electronic states, in r²SCAN, r²SCAN+rVV10 and PBEsol at 570 eV, and in HSE06 and DD-PBE0 at 510 eV. (The cutoffs are smooth, and the program's warnings quote their upper ends, 10% higher.) Another method may prefer another site, spin or path than r²SCAN's. DD-PBE0 is PBE0 with 1/ε∞ of exact exchange, here 0.43. A full shell with a wide gap was tested for a magnetic state only in r²SCAN. There is no spin–orbit coupling, and no thermal or zero-point term. A cell's highest filled and lowest empty Kohn–Sham levels are given where they lie at the guest, shifted for its images, which can put them outside the gap.", "cells": "The film is modelled by 5 periodic cells, with no surface, which were chosen from 12 for a low energy and a wide gap. Each was built from chosen groups, with no dangling bond, by Wooten, Winer and Weaire's bond switching on our own rough springs, at a chosen 2.2 g/cm³, so its chemistry is assumed, and a deposited film has more defects. The learned potential PET-MAD-S 1.6 then relaxed each, with or without a brief anneal, and kept whichever of 30 or more local disturbances lowered it, and r²SCAN+rVV10 relaxed it to zero stress. This record uses 2 of them.", "check_against_measurements": "We found no measured energy of solution or charge level to check these against. Ten ions' bonds in silica, two silicate glasses and As₂Se₃ were a mean of 3.7% from those in X-ray absorption, and mostly too long, which missed our mark of 3%. The measured ions have compensating charges nearby, which these lack, and six are in a glass of another composition.", "known_errors": "Cells scatter by a median 0.14 eV, and in 10 trials another seed's first search moved the stablest energy by a mean of 0.15 eV (each about 6% of a typical one), and at worst by 0.65 eV. In cells four times as large, 9 energies at charge +1 moved by a mean of 0.02 eV (about 1%), 16 at +2 by 0.10 eV (2%), and 10 at higher charges by 0.25 eV (5%), and at worst by 0.53 eV. About a tenth of charged sites have a potential that is centred away from the guest, and can be further off. VASP's r²SCAN, at the same structures, differed from 21 energies of solution by a mean of 0.04 eV (1.5%). A search twice as hard found a site over 0.1 eV lower for 16 of 81 charges, and ended that much higher for 3. Real films have rarer and deeper sites, and other defects, than a few small cells do, and their density may differ.", "film_alone": {"atoms_in_a_cell": {"Si": 40, "O": 70}, "density_g_per_cm3": 2.28, "r²SCAN_permittivity_at_Γ_as_a_median_of_three_cells": {"static": 4.16, "optical": 2.35}, "gap_at_Γ_eV": {"r²SCAN": 4.88, "r²SCAN+rVV10": 4.83, "PBEsol": 4.38, "HSE06": 5.78, "DD-PBE0": 8.06}}, "definitions": "An energy of solution is that of moving one atom from its own crystal (fcc Ir, relaxed in each semilocal method on a dense mesh), or from the vacuum, to the lowest site found in a cell. Any electrons go to or from the middle of that method's gap. A real contact sets another Fermi level, and each eV higher adds the charge × 1 eV, so a negative energy needn't mean that the metal dissolves. A charge is the whole cell's, and needn't be the guest's oxidation state. Its images are corrected by Kumagai and Oba's scheme. Charges from −1 to +3 were tried. A learned potential relaxed over 100 starts in a cell, in its voids and its bonds, and at each charge r²SCAN relaxed the lowest few and some others. In cell 1 r²SCAN also started from low sites found there for Ni. The guest replaces no atom, so a slow reaction with the film could end lower. A charge has values only if r²SCAN leaves no loose electron, hole or spin in the film in at least half of the cells, though the film's own bonds may take up or give a pair of electrons. A level under 0 or over the gap lies in a band. Two of the film's atoms count as bonded up to 0.33 Å over their covalent radii's sum, unless both are Si, Ge, B or P and they share two or more N, O or C neighbours. A bond is listed as broken or made only if their distance also changes by over 0.5 Å, and a metal's contacts with metals, Si or Ge aren't listed.", "stablest_charge_at_mid-gap": {"r²SCAN": "0", "r²SCAN+rVV10": "0", "PBEsol": "−1", "HSE06": "0", "DD-PBE0": "0"}, "its_mean_energy_of_solution_eV": {"from_its_crystal": {"r²SCAN": 2.64, "r²SCAN+rVV10": 2.72, "PBEsol": 2.74}, "from_the_free_atom": {"r²SCAN": -4.46, "r²SCAN+rVV10": -4.85, "PBEsol": -5.63, "HSE06": -3.78, "DD-PBE0": -3.34}}, "references'_moments_μB": {"the_free_atom": 3.0}, "mean_charge_levels_over_the_valence_edge_eV": {"r²SCAN": {"+3/+1": -0.14, "+1/0": 1.96, "0/−1": 2.45}, "r²SCAN+rVV10": {"+3/+1": -0.14, "+1/0": 1.97, "0/−1": 2.42}, "PBEsol": {"+3/+1": -0.28, "+1/−1": 1.91}, "HSE06": {"+3/+1": 0.41, "+1/0": 2.49, "0/−1": 3.01}, "DD-PBE0": {"+3/+1": 1.62, "+1/0": 3.66, "0/−1": 4.44}}, "methods_agree_on": {"the_stablest_charge": false, "the_sign_from_its_crystal": true, "the_sign_from_the_free_atom": true}, "by_charge": {"−1": {"mean_from_its_crystal_eV": {"r²SCAN": 2.65, "r²SCAN+rVV10": 2.73, "PBEsol": 2.74}, "mean_from_the_free_atom_eV": {"r²SCAN": -4.45, "r²SCAN+rVV10": -4.85, "PBEsol": -5.63, "HSE06": -3.66, "DD-PBE0": -2.93}, "r²SCAN_lowest_sites": {"cell 1": {"from_its_crystal_eV": 2.54, "charge_correction_in_that_eV": 0.39, "film's_bonds_changed": {"broken": {"Si–O": 1}, "made": {"Si–O": 1}}, "neighbours_Å": "Si 2.25, Si 2.28, Si 2.34, Si 2.39", "cell's_moment_μB": 0, "highest_filled_level": {"over_the_film's_valence_edge_eV": 2.18, "share_on_the_guest": 0.8}, "lowest_empty_level": {"over_the_film's_valence_edge_eV": 4.92, "share_on_the_guest": 0.37}, "atoms_within_3.6_Å_of_the_guest_xyz": "Si -1.92 0.93 -0.74; Si 0.26 1.76 -1.42; Si 1.49 -1.49 -1.02; Si -1.59 -0.01 1.79; O -1.28 -1.62 1.90; O 1.26 -2.68 0.13; O -1.31 1.91 -1.93; O 1.02 2.30 1.82; O -0.83 0.68 3.06; O -2.95 -0.16 -1.37; O 0.67 3.17 -0.67; O 1.02 -1.98 -2.54; O -2.81 2.04 0.09; O 1.07 1.82 -2.84"}, "cell 2": {"from_its_crystal_eV": 2.77, "charge_correction_in_that_eV": 0.37, "film's_bonds_changed": {"broken": {"Si–Si": 1}, "made": {"Si–Si": 1}}, "neighbours_Å": "Si 2.22, Si 2.31, Si 2.37, Si 2.50", "cell's_moment_μB": 0, "highest_filled_level": {"over_the_film's_valence_edge_eV": 2.31, "share_on_the_guest": 0.83}, "lowest_empty_level": {"over_the_film's_valence_edge_eV": 4.77, "share_on_the_guest": 0.29}, "atoms_within_3.6_Å_of_the_guest_xyz": "Si -2.14 0.52 0.29; Si -0.85 -0.61 2.06; Si 1.00 -2.02 0.74; Si -0.37 1.56 -1.92; O 2.29 -1.47 -0.19; O -2.42 -0.14 1.79; O -3.05 -0.10 -0.92; O -0.09 0.65 -3.30; O 0.42 -3.36 0.01; O -0.12 -0.01 3.40; O -2.68 2.06 0.54; O -1.17 -2.17 2.53; O 3.13 0.12 1.70"}}}, "0": {"mean_from_its_crystal_eV": {"r²SCAN": 2.64, "r²SCAN+rVV10": 2.72, "PBEsol": 3.08}, "mean_from_the_free_atom_eV": {"r²SCAN": -4.46, "r²SCAN+rVV10": -4.85, "PBEsol": -5.29, "HSE06": -3.78, "DD-PBE0": -3.34}, "r²SCAN_lowest_sites": {"cell 1": {"from_its_crystal_eV": 2.87, "film's_bonds_changed": {"broken": {"Si–O": 1, "Si–Si": 1}, "made": {"Si–O": 1}}, "neighbours_Å": "Si 2.23, Si 2.25, O 2.31", "cell's_moment_μB": 1.0, "guest's_Hirshfeld_moment_μB": 0.84, "highest_filled_level": {"over_the_film's_valence_edge_eV": 0.85, "share_on_the_guest": 0.7}, "lowest_empty_level": {"over_the_film's_valence_edge_eV": 2.69, "share_on_the_guest": 0.74}, "atoms_within_3.6_Å_of_the_guest_xyz": "Si 1.59 -0.97 1.22; Si 0.85 -0.38 -2.04; O -0.05 2.25 -0.53; O 0.87 1.14 -2.72; Si -1.07 -1.57 -2.52; O 2.84 -1.49 0.30; O 2.20 0.02 2.37; O -2.18 -0.37 -2.42; O 1.17 -2.25 2.15; Si 0.70 2.57 -2.01; O -1.50 -2.71 -1.43; Si -1.02 3.28 0.35"}, "cell 2": {"from_its_crystal_eV": 2.41, "film's_bonds_changed": {"broken": {"Si–Si": 2, "Si–O": 2}, "made": {"Si–O": 2}}, "neighbours_Å": "Si 2.12, Si 2.30, Si 2.33, O 2.43, O 2.56", "cell's_moment_μB": 1.0, "guest's_Hirshfeld_moment_μB": 0.48, "highest_filled_level": {"over_the_film's_valence_edge_eV": 1.94, "share_on_the_guest": 0.4}, "lowest_empty_level": {"over_the_film's_valence_edge_eV": 3.03, "share_on_the_guest": 0.44}, "atoms_within_3.6_Å_of_the_guest_xyz": "Si 2.10 -0.25 -0.17; Si 0.11 -2.30 0.01; Si -0.57 1.13 -1.95; O -2.40 0.41 0.10; O -1.08 1.03 2.09; O -1.80 0.10 -2.42; Si -2.36 1.58 1.23; O -1.41 -2.79 0.46; O 1.43 2.06 1.99; Si -2.98 -0.16 -1.34; O 3.17 0.37 0.88; O 1.10 -2.92 1.17; O 2.94 -1.06 -1.29; Si 0.14 1.73 2.90; O -1.33 2.61 -1.76; O 0.47 -3.22 -1.31; O 0.37 1.46 -3.23"}}}, "+1": {"mean_from_its_crystal_eV": {"r²SCAN": 3.13, "r²SCAN+rVV10": 3.17, "PBEsol": 3.3}, "mean_from_the_free_atom_eV": {"r²SCAN": -3.98, "r²SCAN+rVV10": -4.41, "PBEsol": -5.07, "HSE06": -3.38, "DD-PBE0": -2.98}, "r²SCAN_lowest_sites": {"cell 1": {"from_its_crystal_eV": 3.5, "charge_correction_in_that_eV": 0.36, "film's_bonds_changed": {"broken": {"Si–Si": 1, "Si–O": 1}, "made": {"Si–O": 2}}, "neighbours_Å": "Si 2.25, Si 2.28, Si 2.32, O 2.34", "cell's_moment_μB": 0, "lowest_empty_level": {"over_the_film's_valence_edge_eV": 2.32, "share_on_the_guest": 0.45}, "atoms_within_3.6_Å_of_the_guest_xyz": "Si -2.08 0.00 -0.85; Si -0.38 1.60 -1.59; Si 0.85 -1.90 -1.01; O -0.06 1.83 1.47; O -2.00 1.31 -1.83; O 0.62 -3.07 0.13; O -0.30 3.05 -0.84; O -3.09 0.75 0.45; O -2.40 -1.70 1.35; O 2.49 -1.86 -1.16; Si -0.60 1.45 2.99; O -1.87 0.45 2.82; Si -0.09 3.33 0.73; O 0.32 1.62 -3.02; Si -2.93 -0.26 1.84; O 0.40 -2.40 -2.50; O -3.10 -1.07 -1.46"}, "cell 2": {"from_its_crystal_eV": 2.75, "charge_correction_in_that_eV": 0.36, "film's_bonds_changed": {"broken": {"Si–Si": 2, "Si–O": 2}, "made": {"Si–O": 2}}, "neighbours_Å": "Si 2.15, O 2.28, Si 2.29, Si 2.31, O 2.39", "cell's_moment_μB": 0, "lowest_empty_level": {"over_the_film's_valence_edge_eV": 1.98, "share_on_the_guest": 0.38}, "atoms_within_3.6_Å_of_the_guest_xyz": "Si 2.13 -0.09 -0.24; O -0.92 1.24 1.67; Si 0.24 -2.26 -0.27; Si -0.37 0.90 -2.10; O -2.34 0.46 -0.11; O -1.26 -2.69 0.22; Si -2.33 1.72 0.94; O -1.64 -0.01 -2.58; O 1.29 -2.66 0.94; O -0.94 2.43 -1.91; Si -2.90 -0.15 -1.55; Si 0.18 1.93 2.68; O 1.53 2.26 1.87; O 3.20 0.51 0.79; O 2.90 -0.74 -1.48; O 0.77 1.05 -3.21; O 0.63 -3.16 -1.56"}}}, "+2": {"mean_from_its_crystal_eV": {"r²SCAN": 6.18, "r²SCAN+rVV10": 6.21, "PBEsol": 6.35}, "mean_from_the_free_atom_eV": {"r²SCAN": -0.93, "r²SCAN+rVV10": -1.37, "PBEsol": -2.02, "HSE06": -0.37, "DD-PBE0": -0.08}, "r²SCAN_lowest_sites": {"cell 1": {"from_its_crystal_eV": 6.85, "charge_correction_in_that_eV": 1.47, "film's_bonds_changed": {"broken": {"Si–Si": 2}, "made": {"Si–O": 1}}, "neighbours_Å": "Si 2.26, O 2.28, Si 2.35, Si 2.40, O 2.42", "cell's_moment_μB": 1.0, "guest's_Hirshfeld_moment_μB": 0.77, "lowest_empty_level": {"over_the_film's_valence_edge_eV": -1.05, "share_on_the_guest": 0.68}, "atoms_within_3.6_Å_of_the_guest_xyz": "Si 2.00 -0.09 -1.04; O 0.27 2.27 0.00; Si 1.67 -0.58 1.55; Si -0.90 -1.47 -1.67; O -1.81 -0.10 -1.59; O 2.21 1.46 -1.46; O 2.92 -0.79 0.32; O -1.46 -2.72 -0.87; Si 1.25 2.80 -1.32; O 1.51 -1.96 2.32; O 2.30 0.46 2.57; O 2.46 -0.97 -2.30; Si -0.69 3.35 0.90; O -3.49 -0.49 0.31"}, "cell 2": {"from_its_crystal_eV": 5.5, "charge_correction_in_that_eV": 1.07, "film's_bonds_changed": {"broken": {"Si–Si": 2, "Si–O": 2}, "made": {"Si–O": 2}}, "neighbours_Å": "Si 2.15, Si 2.29, O 2.30, Si 2.32, O 2.35", "cell's_moment_μB": 1.0, "highest_filled_level": {"over_the_film's_valence_edge_eV": -1.65, "share_on_the_guest": 0.58}, "atoms_within_3.6_Å_of_the_guest_xyz": "Si 2.13 -0.11 -0.24; Si 0.22 -2.26 -0.27; O -0.90 1.26 1.71; Si -0.37 0.90 -2.10; O -2.30 0.44 -0.09; O -1.27 -2.72 0.23; Si -2.31 1.70 0.96; O -1.64 -0.04 -2.57; O 1.28 -2.67 0.93; O -0.97 2.42 -1.90; Si -2.88 -0.17 -1.53; Si 0.22 1.92 2.70; O 1.56 2.25 1.88; O 2.90 -0.75 -1.48; O 3.21 0.49 0.80; O 0.77 1.09 -3.21; O 0.61 -3.17 -1.56"}}}, "+3": {"mean_from_its_crystal_eV": {"r²SCAN": 8.29, "r²SCAN+rVV10": 8.28, "PBEsol": 8.24}, "mean_from_the_free_atom_eV": {"r²SCAN": 1.19, "r²SCAN+rVV10": 0.7, "PBEsol": -0.13, "HSE06": 1.58, "DD-PBE0": 1.84}, "r²SCAN_lowest_sites": {"cell 1": {"from_its_crystal_eV": 8.74, "charge_correction_in_that_eV": 2.07, "film's_bonds_changed": {"broken": {"Si–Si": 2, "Si–O": 1}, "made": {"Si–O": 3}}, "neighbours_Å": "Si 2.26, Si 2.26, Si 2.27, O 2.34", "cell's_moment_μB": 0, "highest_filled_level": {"over_the_film's_valence_edge_eV": -2.02, "share_on_the_guest": 0.74}, "lowest_empty_level": {"over_the_film's_valence_edge_eV": 1.51, "share_on_the_guest": 0.41}, "atoms_within_3.6_Å_of_the_guest_xyz": "Si -2.03 -0.05 -0.98; Si 0.89 -1.81 -1.02; Si -0.28 1.54 -1.64; O 0.27 1.77 1.51; O -1.90 1.27 -1.96; O -0.15 2.96 -0.85; O -3.02 0.70 0.32; O -2.25 -1.72 1.36; O 0.75 -3.06 0.05; O -1.76 0.54 2.68; Si -2.79 -0.25 1.74; O 2.52 -1.73 -1.25; Si -0.41 1.37 2.99; Si 0.15 3.25 0.71; O 0.41 -2.15 -2.55; O 0.43 1.56 -3.08"}, "cell 2": {"from_its_crystal_eV": 7.85, "charge_correction_in_that_eV": 2.27, "film's_bonds_changed": {"broken": {"Si–Si": 3, "Si–O": 2}, "made": {"Si–O": 3}}, "neighbours_Å": "Si 2.15, Si 2.29, O 2.31, O 2.31, Si 2.31", "cell's_moment_μB": 0, "highest_filled_level": {"over_the_film's_valence_edge_eV": -2.12, "share_on_the_guest": 0.59}, "lowest_empty_level": {"over_the_film's_valence_edge_eV": 0.74, "share_on_the_guest": 0.38}, "atoms_within_3.6_Å_of_the_guest_xyz": "Si 2.14 -0.13 -0.20; Si 0.17 -2.28 -0.08; O -0.93 1.06 1.82; O -2.29 0.34 -0.04; Si -0.41 0.88 -2.10; Si -2.33 1.54 1.08; O -1.68 -0.08 -2.53; O -1.31 -2.77 0.44; O 1.23 -2.63 1.12; O -1.01 2.38 -1.76; Si -2.88 -0.32 -1.45; O 1.56 2.04 2.03; Si 0.21 1.68 2.81; O 2.93 -0.67 -1.47; O 3.22 0.34 0.89; O 0.59 -3.24 -1.32; O 0.65 1.24 -3.29"}}}}, "doubts": ["Some of these results are doubtful; see the notes after them."], "notes_on_the_results": {"doubts": ["No lower charge than the stablest was tried.", "At charge +2 in cell 2, in r²SCAN, r²SCAN+rVV10, PBEsol, HSE06 and DD-PBE0, a hole lies in the film, or in a new bond between its anions."]}, "run_times": ["the guest's starting places, by geometry alone, 2 runs: 17 s each on 4 vCPUs (Intel Xeon).", "relaxations with a learned potential, and not DFT, 20 runs (111 atoms): 4 to 30 s each on one shared H100.", "relaxations at each charge, in r²SCAN at the searches' cutoff, in our DFT code, 2 runs (111 atoms): 240 to 254 s each on one H100.", "relaxations at each charge, in r²SCAN at the searches' cutoff, in our DFT code, 7 runs (111 atoms): 76 to 1,638 s each on 4 vCPUs (AMD EPYC 9755).", "relaxations of the film with the guest taken out, in r²SCAN at the searches' cutoff, in our DFT code, 4 runs (110 atoms): 172 to 540 s each on 4 vCPUs (AMD EPYC 9755).", "single points in r²SCAN, with the search for lower states, in our DFT code, 4 runs (110 atoms): 74 to 424 s each on 8 vCPUs (AMD EPYC 9755, Intel Xeon 6975P-C).", "single points in r²SCAN, then r²SCAN+rVV10, then PBEsol, with the search for lower states, in our DFT code, 12 runs (110 to 111 atoms): 52 to 411 s each on 8 vCPUs (AMD EPYC, AMD EPYC 9755, Intel Xeon 6975P-C, Intel Xeon Platinum 8488C).", "single points in HSE06, then DD-PBE0, with the search for lower states, in our DFT code, 2 runs (110 atoms): 16 to 18 s each on one H200.", "single points in HSE06, then DD-PBE0, with the search for lower states, in our DFT code, 10 runs (111 atoms): 26 to 37 s each on one H100.", "the free atom in r²SCAN, in our DFT code (1 atoms): 272 s on 8 vCPUs (AMD EPYC).", "the free atom in r²SCAN+rVV10, in our DFT code (1 atoms): 353 s on 8 vCPUs (AMD EPYC).", "the free atom in PBEsol, in our DFT code (1 atoms): 389 s on 8 vCPUs (AMD EPYC).", "the free atom in HSE06, in our DFT code (1 atoms): 138 s on 8 vCPUs (AMD EPYC).", "the free atom in DD-PBE0, in our DFT code (1 atoms): 109 s on 8 vCPUs (AMD EPYC).", "the guest's own crystal, relaxed in r²SCAN, in our DFT code (1 atoms): 13 s on 8 vCPUs (AMD EPYC).", "the guest's own crystal, relaxed in r²SCAN+rVV10, in our DFT code (1 atoms): 15 s on 8 vCPUs (AMD EPYC).", "the guest's own crystal, relaxed in PBEsol, in our DFT code (1 atoms): 10 s on 8 vCPUs (AMD EPYC)."]}